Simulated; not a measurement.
{"formula": "Mn2Ga5", "space_group": "P4/mbm", "property": "surface energy and work function", "of": {"face": "(3 1 0)", "termination": "Ga, with Mn at 0.35 Å beneath it as cut"}, "method": {"name": "r²SCAN on a slab", "program": "dft", "known_error": "In our r²SCAN tests on four faces of Fe and Ni, work functions were 0.25 to 1.0 eV too low, and Fe's mean surface energy matched measurement; other magnets' are untested."}, "notes": ["The slab was started in the crystal's magnetic order, and no other was tried at the face.", "The surface stress is rough: in our test on one face of a metal, it went from 0.8 to 1.9 N/m with the mesh and the thickness.", "The moments are sizes, for each element's outermost atoms, however deep those lie. Each is within a sphere whose radius is about 0.4 of its atom's shortest bond, so a change in that bond at the face changes the value by that alone.", "The cut parts a slightly buckled plane of atoms, and a face that ends in the whole plane can have very different values.", "The cut breaks 26.7 Mn–Ga (2.60 to 2.72 Å) and 16.0 Ga–Ga (2.64 to 2.85 Å) bonds per nm², for the two new faces together.", "The slab is bare and stoichiometric. A learned potential (PET-OMat) chose its cut and starting positions, from which r²SCAN relaxed it. A reconstruction may have been missed, and no other thickness was tried.", "The remaining notes are on the crystal's structure and ground state.", "r²SCAN can give a metal moments that are too large, or that the real one lacks, and can choose the wrong order."], "caution": "The crystal's structure or ground state is in some doubt; see the notes after the results.", "structure": {"cell": {"a": 8.782, "c": 2.696}, "sites": [["Mn", "4g", 0.1793, 0.6793, 0], ["Ga", "2c", 0, 0.5, 0.5], ["Ga", "8j", 0.0639, 0.2064, 0.5]], "relaxed_in": "r²SCAN", "starting_structure": "a measured one from the Crystallography Open Database", "slab": {"atoms": 56, "thickness_A": 11.1, "surface_cell": {"a": 2.7, "b": 27.77, "gamma": 90.0}}}, "values": {"surface_energy_J_per_m2": 0.99, "work_function_eV": 4.36, "tensile_surface_stress_averaged_over_directions_N_per_m": 1.0, "outer_atoms_move_out_from_slab_middle_A": {"Ga": 0.34}, "moment_within_spheres_of_topmost_atoms_μB": {"Mn": 3.72}, "their_moment_within_spheres_in_the_crystal_μB": {"Mn": 2.87}}, "ground_state": {"method": "r²SCAN", "program": "dft", "energy_above_hull_meV_per_atom": 18, "magnetic_order": "ferromagnetic", "kind_of_order_is_decided_in_this_method": false}, "notes_on_the_results": {"notes": ["The remaining notes are on the crystal's structure and ground state.", "The magnetic order is undecided, since the lowest states are too close to rank with confidence."]}, "run_times": {"this_property": ["The learned potential PET-OMat, first guess at the structure, which DFT may not use (14 atoms): 8 s on 4 vCPUs (AMD EPYC).", "The learned potential PET-OMat, screening and relaxations of candidate slabs, 4 runs (at most 96 atoms): from 50 s (1 face) to 2.9 min (10 faces) on 16 vCPUs, summing to 5.8 min.", "r²SCAN relaxation in a fixed cell, 4 runs (spin-polarised, cell with vacuum): from 52 s (28 atoms, 42 k-points, 5 steps) to 5.6 min (56 atoms, 28 k-points, 7 steps) on 16 vCPUs (AMD EPYC), summing to 13 min.", "r²SCAN single point, 8 runs (spin-polarised): from 44 s (14 atoms, 1,176 k-points) to 4.5 min (56 atoms, 84 k-points, cell with vacuum) on 16 vCPUs (AMD EPYC), summing to 17 min.", "Together these used 9.5 vCPU-hours.", "These runs were for 4 cuts of its faces together."]}}